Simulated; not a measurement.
{"formula": "CaMnO(BO3)", "space_group": "Pnma", "property": "orbital make-up of the electronic states", "method": {"name": "r²SCAN+U (U = 1.7 eV on Mn), with Löwdin's projections of the states", "program": "our DFT code", "known_error": "In our tests on eleven compounds of Cr to Ni, VASP's U, which acts on other orbitals than our DFT code's, gave the d states 1 to 9 points more of the valence edge, in one made the lowest empty state another band's, and moved the d states' centre up by up to 0.4 eV and the anion's p down by up to 0.6 in the five where those were compared, while another choice of orbitals often changes a share by 10 to 60% of itself."}, "notes": ["Our DFT code projects the states on free atoms' orbitals, made orthogonal by Löwdin's method, and our own script averages over energy, so counts and shares are approximate.", "A shell's centre is the mean energy of the middle 80% of its filled states, over all its element's atoms, and its marks are the means around their 10% and 90% points. Its count includes its share of the bonds, so a formally empty shell has one too.", "What a shell has below the lowest energy that is counted, as in the 2s bands of N, O and F, is left out, so its count can be short.", "Energies are from the valence-band top, and states are counted down to −12 eV. A shell may have gaps between its marks, so its centre is a mean and needn't be a level. Weight in a distant band can pull a mark far out, and the centre too.", "The U lowers the filled states of the shell that it acts on and raises the empty ones, so these figures depend on its size.", "The shares of the highest filled and the lowest empty state are means over any states that are degenerate with them. Those within 0.3 eV can differ, since a flatter band nearby can outweigh that state.", "The rest of the states lies in shells that aren't named, such as most elements' outer s, or in no orbital, as between the atoms. Most metals' empty p shells aren't projected on, so their neighbours' counts and shares take in part of that weight.", "The empty d shell of Ca is projected on for the shares, and not for the counts.", "The d shell of Ca is wide enough to take in part of the neighbours' states, so its weight in the filled states can be too high.", "The remaining notes are on the crystal's structure and ground state.", "In our tests on oxides, the gap in r²SCAN with a U missed measured ones by 0.5 eV on average, and was about as often too wide as too narrow.", "r²SCAN+U can choose the wrong magnetic order, or give one to a crystal that really has none."], "caution": "The crystal's structure or ground state is in some doubt; see the notes after the results.", "values": {"filled_shells": {"Mn 3d": {"electrons_per_atom": 4.9, "centre_eV": -3.68, "lower_mark_eV": -6.0, "upper_mark_eV": -1.1}, "B 2p": {"electrons_per_atom": 1.0, "centre_eV": -5.61, "lower_mark_eV": -6.7, "upper_mark_eV": -3.5}, "O 2p": {"electrons_per_atom": 5.1, "centre_eV": -3.76, "lower_mark_eV": -6.7, "upper_mark_eV": -1.6}}, "shares_within_0.3_eV_of_the_valence_band_top_percent": {"O 2p": 60, "Mn 3d": 35, "Ca 3d": 1, "B 2p": 1, "the rest": 3}, "shares_within_0.3_eV_of_the_conduction_band_bottom_percent": {"Mn 3d": 53, "O 2p": 35, "Ca 3d": 2, "B 2p": 1, "the rest": 8}, "shares_of_the_highest_filled_state_percent": {"O 2p": 63, "Mn 3d": 33, "Ca 3d": 1, "the rest": 3}, "shares_of_the_lowest_empty_state_percent": {"Mn 3d": 55, "O 2p": 33, "Ca 3d": 1, "B 2p": 1, "the rest": 10}, "other_spins_edge_below_the_valence_band_top_eV": 1.54, "other_spins_edge_above_the_conduction_band_bottom_eV": 1.05, "top_and_bottom_have_opposite_spins": false}, "structure": {"cell": {"a": 5.899, "b": 5.884, "c": 8.81}, "sites": [["Ca", "4c", 0.0264, 0.25, 0.341], ["Mn", "4a", 0, 0, 0], ["B", "4c", 0.1816, 0.25, 0.7303], ["O", "4c", 0.1472, 0.25, 0.0864], ["O", "4c", 0.2205, 0.25, 0.5759], ["O", "8d", 0.1608, 0.0443, 0.8058]], "relaxed_in": "r²SCAN+U (U = 1.7 eV on Mn)", "starting_structure": "a guess, made by putting other elements into another crystal's structure, and relaxing or resizing it with learned potentials"}, "ground_state": {"method": "r²SCAN+U", "program": "our DFT code", "energy_above_hull_meV_per_atom": 0, "magnetic_order": "ferromagnetic", "kind_of_order_is_decided_in_this_method": false}, "notes_on_the_results": {"notes": ["The remaining notes are on the crystal's structure and ground state.", "The magnetic order is undecided, since the lowest states are too close to rank with confidence.", "The gap depends on the order: in r²SCAN+U and on the same k-points, another state, with opposed spins and no net moment, has a gap that is 0.20 eV wider.", "The electrons with a U may settle in several states, and this is the lowest that a search found in this cell."]}, "run_times": {"this_property": ["Our DFT code, r²SCAN+U single point with density of states, 2 runs (28 atoms, 75 k-points, 700-point k-mesh for the density of states, spin-polarised): 88 to 93 s each on 16 vCPUs (AMD EPYC).", "Of these, the runs added for the analysis of the shells (methods run: r²SCAN+U) used 23 vCPU-minutes.", "Of these, the runs added for the analysis of the band edges (methods run: r²SCAN+U) used 25 vCPU-minutes.", "A calculation may also rest on runs that weren't added for it."]}}